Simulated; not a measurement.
{"series": "The resistance of the (211) twin boundary in C11b conductors", "what_changes": "the conductor, and with it any crystal structure and the boundary's lowest form, such as which element lies on its plane", "about": "These values are gathered from the members' own records, and the series may have further members that aren't given here. A pair of members is compared in the methods that have both. The methods disagree on it if two put it in opposite orders, each by more than any stated margin, and it's otherwise too close to tell if one is within that margin. Signs are counted likewise. A percentage is null where the mean size is within the margin. Agreement between methods doesn't show that they're right.", "quantities": [{"quantity": "the specific resistance at 300 K, in fΩ m²", "methods_and_checks": [{"for": ["MoSi2 (C11b)"], "about": "Landauer transmission from plane-wave DFT, in r²SCAN, PBEsol and LAK (the meta-GGA of Lebeda, Aschebrock and Kümmel), across one flat, ordered boundary that r²SCAN relaxed from potentials' proposals. The resistance leaves out the perfect crystals' ballistic one. We found no usable measurement of the resistance of a boundary or fault in such a compound. On elemental metals' clean boundaries this method missed its lab check, as in earlier studies, since real polycrystals resisted up to several times as much."}, {"for": ["WSi2 (C11b)"], "about": "Landauer transmission from plane-wave DFT, in r²SCAN, PBEsol, LAK (the meta-GGA of Lebeda, Aschebrock and Kümmel) and PBEsol+SOC (with spin–orbit coupling), across one flat, ordered boundary that r²SCAN relaxed from potentials' proposals. The resistance leaves out the perfect crystals' ballistic one. We found no usable measurement of the resistance of a boundary or fault in such a compound. On elemental metals' clean boundaries this method missed its lab check, as in earlier studies, since real polycrystals resisted up to several times as much."}], "members": [{"member": "MoSi2 (C11b)", "note": "In r²SCAN, PBEsol and LAK: a crystal has few channels. ", "r²SCAN": 8.96, "PBEsol": 9.53, "LAK": 9.02}, {"member": "WSi2 (C11b)", "note": "In r²SCAN, PBEsol, LAK and PBEsol+SOC: a crystal has few channels. ", "r²SCAN": 10.7, "PBEsol": 11.6, "LAK": 10.4, "PBEsol+SOC": 12.1}], "agreement": {"margin": 0.02, "all methods": {"on_each_member's_sign": {"agree": 2, "disagree": 0}, "on_each_pair's_order": {"agree": 1, "disagree": 0}}, "PBEsol against r²SCAN": {"on_each_member's_sign": {"agree": 2, "disagree": 0}, "on_each_pair's_order": {"agree": 1, "disagree": 0}, "mean_difference": 0.735, "mean_absolute_difference_as_percent_of_the_mean_size": 7.5, "mean_absolute_difference_in_changes_between_members_as_percent_of_their_mean_size": 19.0}, "LAK against r²SCAN": {"on_each_member's_sign": {"agree": 2, "disagree": 0}, "on_each_pair's_order": {"agree": 1, "disagree": 0}, "mean_difference": -0.12, "mean_absolute_difference_as_percent_of_the_mean_size": 1.8, "mean_absolute_difference_in_changes_between_members_as_percent_of_their_mean_size": 20.7}}}]}